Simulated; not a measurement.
{"formula": "GeS2", "space_group": "P2_1/c", "property": "point defect", "of": {"defect": "interstitial Ge"}, "method": {"name": "DD-RSH-CAM supercell at one k-point, with the atoms held where r²SCAN+rVV10 left them after a search in PBEsol, and corrected for its size", "program": "VASP 6.6.1, with our DFT code for the band gap and the permittivities, and pydefect 0.10.1 for the correction", "known_error": "This sort of defect wasn't checked systematically, but donors' levels deeper than 0.1 eV were 0.4 eV from measured ones on average, and anion vacancies' 0.2 eV."}, "notes": ["Charges from +4 to −2 were calculated, in a supercell of 96 atoms whose images lie 13.2 Å apart. There, at one mean-value k-point, away from Γ, VASP relaxed 30 defect structures with PBEsol, and then, with r²SCAN+rVV10, the best at each charge that the defect held. A relaxation stops, often at its first step in the second functional, once it is predicted to gain under 4 meV more in the first or 8 meV in the second, and that gain is counted. One that runs out of steps may have up to 50 meV left. The size correction (after Kumagai and Oba) uses a static permittivity of 4.2 to 8.0 by axis.", "Only its likeliest places were calculated, so a lower one may have been missed. Only the nearest neighbours are listed, so longer bonds may be left out.", "The remaining notes are on the crystal's structure and ground state.", "A real form can lie above another if it is made at high pressure or temperature. DFT can also misrank two forms, as r²SCAN puts rutile above anatase, and hcp Co above bcc.", "The gap in r²SCAN+rVV10 is typically 20 to 30% too narrow, by our tests."], "caution": "The crystal's structure or ground state is in some doubt; see the notes after the results.", "structure": {"cell": {"a": 6.719, "b": 16.122, "c": 11.445, "beta": 90.79}, "sites": [["Ge", "4e", 0.1576, 0.1527, 0.279], ["Ge", "4e", 0.1734, 0.6925, 0.7761], ["Ge", "4e", 0.329, 0.1516, 0.7208], ["Ge", "4e", 0.3399, 0.5026, 0.7045], ["S", "4e", 0.0731, 0.1691, 0.5998], ["S", "4e", 0.1686, 0.6772, 0.2133], ["S", "4e", 0.1763, 0.6091, 0.622], ["S", "4e", 0.2213, 0.0364, 0.3779], ["S", "4e", 0.2727, 0.1129, 0.1053], ["S", "4e", 0.3293, 0.2442, 0.8633], ["S", "4e", 0.3332, 0.0257, 0.8006], ["S", "4e", 0.4202, 0.6677, 0.9019]], "relaxed_in": "r²SCAN+rVV10", "starting_structure": "a measured one from the Crystallography Open Database"}, "values": {"host_band_gap_eV": 4.39, "stable_charges": [2, 0, -2], "transition_levels": [{"charges": "+2/0", "above_valence_band_eV": 2.0, "below_conduction_band_eV": 2.39}, {"charges": "0/-2", "above_valence_band_eV": 3.76, "below_conduction_band_eV": 0.62}]}, "ground_state": {"method": "r²SCAN+rVV10", "program": "our DFT code", "energy_above_hull_meV_per_atom": 8, "magnetic_order": "none"}, "notes_on_the_results": {"notes": ["VASP then ran DD-RSH-CAM on five of the defect's structures and on the perfect cell, with the atoms held. Those are the states that were stable in r²SCAN or might become so, and the hybrid hasn't tested any other charge. The valence-band top is the perfect cell's highest level, moved by r²SCAN's step from its k-point to the true top, and the gap of 4.4 eV is DD-RSH-CAM's by our DFT code. DD-RSH-CAM's share of exact exchange falls from 100% at short range to 22% at long range, which is the inverse of the crystal's electronic permittivity, and is half way between at 0.4 Å.", "As the Fermi level rises through the gap, the defect's charge goes from +2 to 0, then −2. (+2/0) lies 2.00 eV above the valence-band top and 2.39 eV below the conduction-band bottom. It takes more than one electron at once (negative U), and there the charge +1 lies 0.70 eV higher. (0/−2) lies 3.76 eV above the valence-band top and 0.62 eV below the conduction-band bottom. It takes more than one electron at once (negative U), and there the charge −1 lies 0.12 eV higher.", "Counting from the valence-band top, the study from r²SCAN+rVV10's energies, in HSE06's gap of 3.5 eV, has (+2/0) at 1.47 eV; (0/−2) at 3.01 eV. That puts (+2/0) 2.00 eV and (0/−2) 0.46 eV below HSE06's conduction-band bottom.", "At a charge of +2, it has 5 S at 2.53 to 3.04 Å. At a charge of 0, it has 2 S at 2.30 to 2.60 Å and 1 Ge at 2.50 Å, and one S atom has moved 1.3 Å away from it. At a charge of −2, it has 2 S at 2.39 to 2.42 Å and 2 Ge at 2.57 to 2.87 Å, and 2 S atoms have moved 1.1 to 1.3 Å away from it.", "The remaining notes are on the crystal's structure and ground state.", "The crystal lies 8 meV per atom above another structure of this formula, a measured one (COD 1528803) in space group I-42d, whose strongest bonds, judged by their lengths, form a three-dimensional network."]}, "run_times": {"this_property": ["Our DFT code, r²SCAN DFPT permittivity and Born charges with their ground state (48 atoms, 16 k-points, 16-point k-mesh for the density and further k-points of its own for the field's response): 3.8 min on 16 vCPUs (AMD EPYC).", "Our DFT code, RPA@r²SCAN dielectric matrix at one q-point with its ground state (48 atoms, 2 k-points, 5,171 empty bands, 100 eV screening cutoff): 15 min on 16 vCPUs (AMD EPYC).", "Our DFT code, DD-RSH-CAM single point (48 atoms, 4 k-points): 3.1 min on 32 vCPUs (AMD EPYC).", "Our DFT code, DD-RSH-CAM's screened stand-in single point with band energies (48 atoms, 4 k-points, bands at 2 k-points): 6.4 min on 32 vCPUs (AMD EPYC).", "Our DFT code, r²SCAN single point, 2 runs (48 atoms): 10 s (8 k-points) and 20 s (36 k-points) on 16 vCPUs (AMD EPYC).", "Our DFT code, r²SCAN single point with band energies, 3 runs (48 atoms): from 15 s (8 k-points, bands at 15 k-points) to 27 s (8 k-points, bands at 37 k-points) on 16 vCPUs (AMD EPYC), summing to 63 s.", "Our DFT code, HSE06 single point with band energies (48 atoms, 4 k-points, bands at 2 k-points): 3.3 min on 32 vCPUs (AMD EPYC).", "Our DFT code, r²SCAN DFPT Γ-point phonons, permittivity and Born charges with their ground state (48 atoms, 16 k-points, 16-point k-mesh for the density and further k-points of its own for the field's response): 8.4 min on 16 vCPUs (AMD EPYC).", "pydefect, finite-size charge corrections, 34 runs: 2 to 3 s each on 4 vCPUs, summing to 71 s.", "Its runs, timed or not, include those on the perfect crystal, and the semilocal search for the defect's structures."]}}